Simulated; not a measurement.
{"formula": "SrLa2P2N6", "space_group": "P-1", "property": "spin–orbit splittings at the band edges", "method": {"name": "r²SCAN with spin–orbit coupling", "program": "dft", "known_error": "In our tests on 11 semiconductors with no atom heavier than tellurium, r²SCAN's split-off energies were typically 5% under the measured ones (in Carrier and Wei, arXiv:cond-mat/0403409), while its gaps are usually too narrow, and its spin splittings have had only one test against measurement (Sakano et al., arXiv:1205.3005)."}, "notes": ["The bands, and so the gap, were made self-consistent with spin–orbit coupling, with no atom moved.", "The crystal has an inversion, which with time reversal keeps every level twofold, so no band's spins are split.", "The remaining notes are on the crystal's structure and ground state.", "The gap in r²SCAN is typically 20 to 30% too narrow, by our tests."], "values": {"r²SCAN_gap_without_the_coupling_eV": 2.16, "r²SCAN_gap_with_the_coupling_eV": 2.16, "valence_top_at": "Γ", "conduction_bottom_at": "Γ", "valence_spin_splitting_meV": 0, "valence_spin_splitting_coefficient_α_eV_Å": 0, "conduction_spin_splitting_meV": 0, "conduction_spin_splitting_coefficient_α_eV_Å": 0}, "structure": {"cell": {"a": 5.476, "b": 5.947, "c": 6.585, "alpha": 112.01, "beta": 95.92, "gamma": 115.81}, "sites": [["Sr", "1a", 0, 0, 0], ["La", "2i", 0.2547, 0.4295, 0.6726], ["P", "2i", 0.3324, 0.7738, 0.2626], ["N", "2i", 0.2044, 0.5124, 0.3176], ["N", "2i", 0.207, 0.9748, 0.3478], ["N", "2i", 0.4708, 0.2094, 0.8932]], "relaxed_in": "r²SCAN", "starting_structure": "a calculated one from the Alexandria database"}, "ground_state": {"method": "r²SCAN", "program": "dft", "energy_above_hull_meV_per_atom": 111, "magnetic_order": "none"}, "notes_on_the_results": {"notes": ["Without the coupling, neither edge is a threefold level that lies clear of the other bands, so no split-off energy is given."]}, "run_times": {"this_property": ["r²SCAN+SOC single point with band energies (11 atoms, 64 k-points, with a search for the band edges over many further k-points): 15 s on 16 vCPUs (AMD EPYC)."]}}